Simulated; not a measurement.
{"formula": "BSb", "space_group": "F-43m", "property": "the gap and the moments in a hybrid functional", "method": {"name": "a hybrid functional, starting from the crystal as relaxed in r²SCAN", "program": "dft", "settings": {"hybrid": "B3LYP"}, "run_in": "B3LYP", "as_run": ["The DFT code calculated the crystal as relaxed in r²SCAN, with no atom moved, in B3LYP, which has 20% exact exchange at every range, with parameters fitted to molecules."], "in_general": "Bands and any moments are made self-consistent in the hybrid from the ground state's magnetic order, with atoms held and without spin–orbit coupling. The less a crystal screens, the more exact exchange it needs. In our tests against 125 nonmagnetic solids' measured gaps, HSE06 was mostly nearer where PBE0 gave under 5 eV, which averaged 0.5 too wide. PBE0 was nearer above. Beyond 6.5 eV both fell short. The DFT code gives the levels and the moments, and our own scripts find the band edges among them."}, "notes": ["The DFT code calculated the crystal as relaxed in r²SCAN, with no atom moved, in B3LYP, which has 20% exact exchange at every range, with parameters fitted to molecules."], "values": {"band_gap_by_B3LYP_in_eV": 1.88}, "structure": {"cell": {"a": 5.248}, "sites": [["B", "4a", 0, 0, 0], ["Sb", "4c", 0.25, 0.25, 0.25]], "relaxed_in": "r²SCAN", "starting_structure": "a calculated one from the Materials Project"}, "notes_on_the_results": {"notes": ["Band gap (B3LYP): 1.88 eV, indirect, from Γ to X. The least direct gap is 3.76 eV, at Γ. r²SCAN's own gap is 0.86 eV, and its least direct gap is 2.85 eV."]}, "run_times": {"this_calculation": ["B3LYP single point (2 atoms, 432 k-points): 47 s on 16 vCPUs (Intel Xeon).", "B3LYP single point with band energies (2 atoms, 432 k-points, bands at 1 k-point): 15 s on 16 vCPUs (Intel Xeon).", "Together these used 17 vCPU-minutes."]}}